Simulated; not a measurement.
{"formula": "LiFe(SeO3)2", "space_group": "I-42d", "property": "Bader charges", "method": {"name": "r²SCAN+U (U = 2.5 eV on Fe), with Bader's analysis of the density", "program": "our DFT code", "known_error": "In our tests on over 100 crystals, our DFT code's and VASP's mean charges of an element differed by 0.01 e in the median, and by about 0.3 e at most, in perchlorates, where our DFT code's match a calculation with all the electrons."}, "notes": ["Sites are numbered by element in the order of the structure's list, and are given only where an element's atoms differ by 0.05 e or more.", "A Bader charge is not an oxidation state: in a salt it's usually smaller, and in an alloy it also counts how the atoms share the space.", "Our own script averages the atoms' charges, and gives any maximum of the density on a bond between two like atoms of a non-metal or metalloid to those atoms.", "The remaining notes are on the crystal's structure and ground state.", "In our tests on oxides, the gap in r²SCAN with a U missed measured ones by 0.5 eV on average, and was about as often too wide as too narrow.", "r²SCAN+U can choose the wrong magnetic order, or give one to a crystal that really has none."], "values": {"mean_charges_e": {"Li": 0.91, "Fe": 1.99, "Se": 2.09, "O": -1.18}, "charges_of_unlike_sites_e": {"O1": -1.19, "O2": -1.15, "O3": -1.2}, "mean_basin_volumes_Å3": {"Li": 3.2, "Fe": 7.6, "Se": 17.2, "O": 15.4}}, "structure": {"cell": {"a": 10.696, "c": 9.999}, "sites": [["Li", "8d", 0.0648, 0.25, 0.125], ["Fe", "8d", 0.7886, 0.25, 0.125], ["Se", "16e", 0.0541, 0.7253, 0.8403], ["O", "16e", 0.0701, 0.7094, 0.2543], ["O", "16e", 0.0814, 0.2084, 0.7901], ["O", "16e", 0.1592, 0.6828, 0.4949]], "relaxed_in": "r²SCAN+U (U = 2.5 eV on Fe)", "starting_structure": "a calculated one from the Materials Project"}, "ground_state": {"method": "r²SCAN+U", "program": "our DFT code", "energy_above_hull_meV_per_atom": 0, "magnetic_order": "antiferromagnetic"}, "notes_on_the_results": {"notes": ["The basins leave out 4% of the cell, where the density is under 0.001 electrons per bohr³."]}, "run_times": {"this_property": ["Our DFT code, r²SCAN+U single point with Bader charges (40 atoms, 4×4×4 k-mesh, spin-polarised): 1.8 min on 16 vCPUs (AMD EPYC)."]}}